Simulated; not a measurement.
{"series": "A molecule breaks one of a surface atom's bonds (the etchant: H₂O; the proton's relay: none; the surface: amorphous Si₂N₂O with 1.7 NH₂, 3.4 OH and 3.4 NH per nm²; the site: 1; the atom's end groups: (OH); the atom's bonds to the solid: 3; the kind of bond: one to the solid)", "what_changes": "the bond", "about": "These values are gathered from the members' own records, and the series may have further members that aren't given here. A pair of members is compared in the methods that have both. The methods disagree on it if two put it in opposite orders, each by more than any stated margin, and it's otherwise too close to tell if one is within that margin. Signs are counted likewise. A percentage is null where the mean size is within the margin. Agreement between methods doesn't show that they're right.", "quantities": [{"quantity": "the barrier from the lowest earlier minimum on the surface to the saddle, in eV"}, {"quantity": "the largest rise on the whole way from the reactants to the products, any desorption included, in eV"}, {"quantity": "the saddle's energy from the gas, in eV", "methods_and_checks": ["Plane-wave PAW DFT on slabs in VASP 6.6.1, with no zero-point terms. A learned potential proposed the structures, r²SCAN+rVV10 converged them, and any other method is a single point on those. Where 17 saddles from the same search were set against experiments, mostly for small molecules on silicon and metals, r²SCAN+rVV10's energy from the gas was off by 0.38 eV on average (70% of their mean size), and too low in 16. Against seven measured activation energies of eliminations from silanes, halodisilanes and germanes in the gas, r²SCAN+rVV10 with zero-point terms was off by 0.18 eV on average (8%), and missed our mark on the changes between like reactions (0.28 eV off, or about 100% of their mean size). On those molecules ωB97M-V (7%) and CCSD(T) (5%) met our marks. The highest step of one atom's removal didn't predict the measured activation energies of eight whole etches of Si and SiO₂, and missed our mark. Three of those, all by halogens or their atoms, had a stage for which no path to a stable product was found, and the other five were off by 0.8 eV on average (about 80%). These checks, and any counts of repeated searches, are from calculations in our DFT code, another code. The quickest 26 of 28 steps that were searched afresh in both codes had the same sort of outcome, though in one a search found only a part of the path. Their r²SCAN+rVV10 barriers and other energies differed by a mean 0.018 eV (under 2%), and by at most 0.05 eV but for two reaction energies (0.13 and 0.28 eV), whose searches probably found different products. The other 2 weren't compared. RPBE has no dispersion term, so can put a state that dispersion binds, as it does a large adsorbed molecule, far too high. The methods' agreement is therefore also counted without it."], "agreement": {"margin": 0.03, "all methods but RPBE": {"on_each_pair's_order": {"agree": 1, "disagree": 0}}, "all methods": {"on_each_pair's_order": {"agree": 1, "disagree": 0}}, "HSE06-D3(BJ) against r²SCAN+rVV10": {"on_each_pair's_order": {"agree": 1, "disagree": 0}, "mean_difference": 0.13, "mean_absolute_difference_as_percent_of_the_mean_size": 15.1}, "rev-vdW-DF2 against r²SCAN+rVV10": {"on_each_pair's_order": {"agree": 1, "disagree": 0}, "mean_difference": -0.04, "mean_absolute_difference_as_percent_of_the_mean_size": 4.7}, "RPBE against r²SCAN+rVV10": {"on_each_pair's_order": {"agree": 1, "disagree": 0}, "mean_difference": 0.48, "mean_absolute_difference_as_percent_of_the_mean_size": 55.8}}}, {"quantity": "the adsorption energy, in eV"}, {"quantity": "the reaction energy, in eV", "methods_and_checks": ["Plane-wave PAW DFT on slabs in VASP 6.6.1, with no zero-point terms. A learned potential proposed the structures, r²SCAN+rVV10 converged them, and any other method is a single point on those. Where 17 saddles from the same search were set against experiments, mostly for small molecules on silicon and metals, r²SCAN+rVV10's energy from the gas was off by 0.38 eV on average (70% of their mean size), and too low in 16. Against seven measured activation energies of eliminations from silanes, halodisilanes and germanes in the gas, r²SCAN+rVV10 with zero-point terms was off by 0.18 eV on average (8%), and missed our mark on the changes between like reactions (0.28 eV off, or about 100% of their mean size). On those molecules ωB97M-V (7%) and CCSD(T) (5%) met our marks. The highest step of one atom's removal didn't predict the measured activation energies of eight whole etches of Si and SiO₂, and missed our mark. Three of those, all by halogens or their atoms, had a stage for which no path to a stable product was found, and the other five were off by 0.8 eV on average (about 80%). These checks, and any counts of repeated searches, are from calculations in our DFT code, another code. The quickest 26 of 28 steps that were searched afresh in both codes had the same sort of outcome, though in one a search found only a part of the path. Their r²SCAN+rVV10 barriers and other energies differed by a mean 0.018 eV (under 2%), and by at most 0.05 eV but for two reaction energies (0.13 and 0.28 eV), whose searches probably found different products. The other 2 weren't compared. RPBE has no dispersion term, so can put a state that dispersion binds, as it does a large adsorbed molecule, far too high. The methods' agreement is therefore also counted without it."], "agreement": {"margin": 0.03, "all methods but RPBE": {"on_each_pair's_order": {"agree": 1, "disagree": 0}}, "all methods": {"on_each_pair's_order": {"agree": 1, "disagree": 0}}, "HSE06-D3(BJ) against r²SCAN+rVV10": {"on_each_pair's_order": {"agree": 1, "disagree": 0}, "mean_difference": 0.13, "mean_absolute_difference_as_percent_of_the_mean_size": 16.7}, "rev-vdW-DF2 against r²SCAN+rVV10": {"on_each_pair's_order": {"agree": 1, "disagree": 0}, "mean_difference": 0.135, "mean_absolute_difference_as_percent_of_the_mean_size": 17.3}, "RPBE against r²SCAN+rVV10": {"on_each_pair's_order": {"agree": 1, "disagree": 0}, "mean_difference": 0.57, "mean_absolute_difference_as_percent_of_the_mean_size": 73.1}}}]}